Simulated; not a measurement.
{"formula": "C10H13ClN6O3", "space_group": "P-1", "property": "electric field gradients and quadrupole couplings", "method": {"name": "r²SCAN+rVV10", "program": "dft", "known_error": "In our tests on 74 crystals, 83 quadrupole couplings of various elements lay typically 10% from the measured ones, and within 25% four times in five, though small ones can be far off."}, "notes": ["The gradients are for atoms at rest. Vzz is the tensor's principal value of largest size. A coupling is the size of eQVzz/h, for the isotope's tabulated quadrupole moment Q (Stone, IAEA, INDC(NDS)-0833, 2021). A site's number counts its element's sites in the structure's order.", "Our tests had no ²H, and no ¹⁴N in a molecule. Where water or a CH₃, NH₃ or NH₄ group turns, a measured coupling is an average, and can be far smaller.", "The remaining notes are on the crystal's structure and ground state.", "In a crystal of molecules, the gap in r²SCAN+rVV10 was typically 35 to 45% narrower than by G₀W₀ in our tests."], "caution": "Some of these results are doubtful; see the notes after them.", "values": {"sites": {"C1": {"Vzz_1e21_V_per_m2": 3.89, "asymmetry": 0.22}, "C2": {"Vzz_1e21_V_per_m2": 3.69, "asymmetry": 0.2}, "C3": {"Vzz_1e21_V_per_m2": 2.08, "asymmetry": 0.64}, "C4": {"Vzz_1e21_V_per_m2": -2.48, "asymmetry": 0.39}, "C5": {"Vzz_1e21_V_per_m2": 1.28, "asymmetry": 0.77}, "C6": {"Vzz_1e21_V_per_m2": -2.79, "asymmetry": 0.93}, "C7": {"Vzz_1e21_V_per_m2": -3.42, "asymmetry": 0.1}, "C8": {"Vzz_1e21_V_per_m2": -4.16, "asymmetry": 0.61}, "C9": {"Vzz_1e21_V_per_m2": -2.41, "asymmetry": 0.78}, "C10": {"Vzz_1e21_V_per_m2": 5.17, "asymmetry": 0.28}, "H1": {"Vzz_1e21_V_per_m2": 2.59, "asymmetry": 0.05, "isotope": "2H", "quadrupole_coupling_size_MHz": 0.179, "highest_NQR_line_MHz": 0.137}, "H2": {"Vzz_1e21_V_per_m2": 3.17, "asymmetry": 0.16, "isotope": "2H", "quadrupole_coupling_size_MHz": 0.219, "highest_NQR_line_MHz": 0.173}, "H3": {"Vzz_1e21_V_per_m2": 2.65, "asymmetry": 0.07, "isotope": "2H", "quadrupole_coupling_size_MHz": 0.183, "highest_NQR_line_MHz": 0.141}, "H4": {"Vzz_1e21_V_per_m2": 2.62, "asymmetry": 0.08, "isotope": "2H", "quadrupole_coupling_size_MHz": 0.181, "highest_NQR_line_MHz": 0.14}, "H5": {"Vzz_1e21_V_per_m2": 3.2, "asymmetry": 0.18, "isotope": "2H", "quadrupole_coupling_size_MHz": 0.221, "highest_NQR_line_MHz": 0.176}, "H6": {"Vzz_1e21_V_per_m2": 2.5, "asymmetry": 0.03, "isotope": "2H", "quadrupole_coupling_size_MHz": 0.173, "highest_NQR_line_MHz": 0.131}, "H7": {"Vzz_1e21_V_per_m2": 2.73, "asymmetry": 0.09, "isotope": "2H", "quadrupole_coupling_size_MHz": 0.189, "highest_NQR_line_MHz": 0.146}, "H8": {"Vzz_1e21_V_per_m2": 3.16, "asymmetry": 0.24, "isotope": "2H", "quadrupole_coupling_size_MHz": 0.218, "highest_NQR_line_MHz": 0.177}, "H9": {"Vzz_1e21_V_per_m2": 2.98, "asymmetry": 0.13, "isotope": "2H", "quadrupole_coupling_size_MHz": 0.206, "highest_NQR_line_MHz": 0.161}, "H10": {"Vzz_1e21_V_per_m2": 2.46, "asymmetry": 0.06, "isotope": "2H", "quadrupole_coupling_size_MHz": 0.17, "highest_NQR_line_MHz": 0.13}, "H11": {"Vzz_1e21_V_per_m2": 3.4, "asymmetry": 0.17, "isotope": "2H", "quadrupole_coupling_size_MHz": 0.235, "highest_NQR_line_MHz": 0.186}, "H12": {"Vzz_1e21_V_per_m2": 2.69, "asymmetry": 0.09, "isotope": "2H", "quadrupole_coupling_size_MHz": 0.186, "highest_NQR_line_MHz": 0.144}, "H13": {"Vzz_1e21_V_per_m2": 3.27, "asymmetry": 0.15, "isotope": "2H", "quadrupole_coupling_size_MHz": 0.226, "highest_NQR_line_MHz": 0.178}, "O1": {"Vzz_1e21_V_per_m2": -17.7, "asymmetry": 0.93, "isotope": "17O", "quadrupole_coupling_size_MHz": 11.0, "highest_NQR_line_MHz": 2.93}, "O2": {"Vzz_1e21_V_per_m2": -17.1, "asymmetry": 0.85, "isotope": "17O", "quadrupole_coupling_size_MHz": 10.6, "highest_NQR_line_MHz": 2.87}, "O3": {"Vzz_1e21_V_per_m2": 16.1, "asymmetry": 0.68, "isotope": "17O", "quadrupole_coupling_size_MHz": 10.0, "highest_NQR_line_MHz": 2.79}, "N1": {"Vzz_1e21_V_per_m2": -6.84, "asymmetry": 0.5, "isotope": "14N", "quadrupole_coupling_size_MHz": 3.38, "highest_NQR_line_MHz": 2.96}, "N2": {"Vzz_1e21_V_per_m2": -6.98, "asymmetry": 0.44, "isotope": "14N", "quadrupole_coupling_size_MHz": 3.45, "highest_NQR_line_MHz": 2.96}, "N3": {"Vzz_1e21_V_per_m2": -10.4, "asymmetry": 0.28, "isotope": "14N", "quadrupole_coupling_size_MHz": 5.15, "highest_NQR_line_MHz": 4.23}, "N4": {"Vzz_1e21_V_per_m2": -5.06, "asymmetry": 0.59, "isotope": "14N", "quadrupole_coupling_size_MHz": 2.5, "highest_NQR_line_MHz": 2.24}, "N5": {"Vzz_1e21_V_per_m2": -6.95, "asymmetry": 0.8, "isotope": "14N", "quadrupole_coupling_size_MHz": 3.43, "highest_NQR_line_MHz": 3.26}, "N6": {"Vzz_1e21_V_per_m2": -8.26, "asymmetry": 0.29, "isotope": "14N", "quadrupole_coupling_size_MHz": 4.08, "highest_NQR_line_MHz": 3.36}, "Cl": {"Vzz_1e21_V_per_m2": -2.04, "asymmetry": 0.87, "Vzz_axis": "at 73° to the line to its nearest atom, an H", "isotope": "35Cl", "quadrupole_coupling_size_MHz": 4.03, "highest_NQR_line_MHz": 2.25}}}, "structure": {"cell": {"a": 7.016, "b": 7.917, "c": 12.789, "alpha": 72.18, "beta": 77.14, "gamma": 64.42}, "sites": [["C", "2i", 0.0993, 0.1701, 0.3316], ["C", "2i", 0.1296, 0.7143, 0.6361], ["C", "2i", 0.1891, 0.2391, 0.2134], ["C", "2i", 0.2297, 0.8055, 0.9954], ["C", "2i", 0.2326, 0.5371, 0.1032], ["C", "2i", 0.2458, 0.5222, 0.9951], ["C", "2i", 0.2619, 0.3743, 0.9524], ["C", "2i", 0.3237, 0.8905, 0.2749], ["C", "2i", 0.3733, 0.1132, 0.683], ["C", "2i", 0.3816, 0.0553, 0.1952], ["H", "2i", 0.0764, 0.2684, 0.1566], ["H", "2i", 0.1108, 0.0837, 0.6628], ["H", "2i", 0.146, 0.5664, 0.6452], ["H", "2i", 0.1715, 0.772, 0.5488], ["H", "2i", 0.1669, 0.2789, 0.5712], ["H", "2i", 0.1955, 0.1673, 0.3899], ["H", "2i", 0.2244, 0.9506, 0.9645], ["H", "2i", 0.2351, 0.4427, 0.2694], ["H", "2i", 0.2526, 0.7334, 0.8442], ["H", "2i", 0.3061, 0.7931, 0.2369], ["H", "2i", 0.4084, 0.6649, 0.6697], ["H", "2i", 0.4261, 0.0426, 0.1103], ["H", "2i", 0.4867, 0.3242, 0.5939], ["O", "2i", 0.1262, 0.9783, 0.3357], ["O", "2i", 0.2616, 0.7202, 0.7032], ["O", "2i", 0.4315, 0.9583, 0.765], ["N", "2i", 0.203, 0.1621, 0.6368], ["N", "2i", 0.2239, 0.7131, 0.1011], ["N", "2i", 0.229, 0.407, 0.2004], ["N", "2i", 0.2412, 0.6998, 0.9285], ["N", "2i", 0.2746, 0.2491, 0.9181], ["N", "2i", 0.4976, 0.7945, 0.3427], ["Cl", "2i", 0.3026, 0.4635, 0.4258]], "relaxed_in": "r²SCAN+rVV10", "starting_structure": "a measured one from the Crystallography Open Database"}, "ground_state": {"method": "r²SCAN+rVV10", "program": "dft", "energy_above_hull_meV_per_atom": 224, "magnetic_order": "none"}, "notes_on_the_results": {"notes": ["By Löwdin's projections, Cl's p orbital along the axis of Vzz holds 1.93 electrons, and the two across it 1.88 each on average. These counts move charge from anions to cations, so they compare only between sites with like neighbours, and to about 0.03 electron. In our tests an imbalance of under 0.2 electron followed the gradient poorly.", "Where the asymmetry is near 1, Vzz's sign and axis say little."]}, "run_times": {"this_property": ["r²SCAN+rVV10 single point with electric field gradients (66 atoms, 80 k-points): 22 s on 16 vCPUs (AMD EPYC).", "r²SCAN+rVV10 single point (66 atoms, 80 k-points): 58 s on 16 vCPUs (Intel Xeon).", "Together these used 21 vCPU-minutes."]}}